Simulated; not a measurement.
{"material": "amorphous Si₂Y₂O₇ on GaN", "family": "amorphous insulators on GaN and silicon carbide", "design": {"channel": "GaN", "host": "Si", "guest": "Y", "share": 0.5, "nitrogen": 0}, "what": "one cell of amorphous Si₂Y₂O₇", "formula": "Y20O70Si20", "method": "Quenched from the melt with the learned potential PET-MAD, which also gave the vibrations, and relaxed with its cell in r²SCAN (our DFT code). The gap with vibrations is from one snapshot, so its difference from the gap at rest is noisy. A gap is at Γ. It passes over one filled level for every 20 anions, and up to as many empty ones that are spread over fewer than ten atoms. The optical permittivity is from r²SCAN in VASP.", "check_against_measurements": {"summary": "Barriers for holes were compared with 18 photoemission values from three groups, mostly of simple oxides on GaN. A change of insulator within one group's values was 0.63 eV off, against 1.03 eV for predicting no change, but among the metal oxides alone it was hardly better than predicting no change. Barriers for electrons failed the same check (1.6 eV off, no better than no change), and oxynitrides, the interface's own dipole and the other properties are unchecked.", "properties": {"barrier for holes": {"bar": "missed, with an error in a change of 0.63 eV, where 0.5 was allowed and predicting no change gives 1.03", "least_change_taken_as_resolved": "0.65 eV"}}, "failed": {"barrier for electrons": "an error in a change of 1.63 eV, against a bar of 0.50 and 1.60 for predicting no change"}}, "known_limit": "Against 12 measured cases on GaN and SiC, ten of this method's conduction edges were within about 0.8 eV, as often high as low. MgO's was about 3 eV too low, and that of an oxide of Al and Ti 1.5 eV too high. So a change in the barrier for electrons between insulators was no better than predicting none.", "caveats": ["By our own rule, a cell is partly crystallised if its cations' strongest Bragg peak is over half a perfect crystal's. Glassy ones have 0.15 to 0.4 of it, and some lie between.", "The hybrid's gaps of these glasses can miss those of real films by about 2 eV either way. Silica's is 9.9 eV against a measured 8.9 (Afanas'ev and Stesmans, 2000), and MgO's barriers on GaN are 2.3 eV for holes and 0.1 for electrons, against a measured 1.2 and 2.8 (Supardan and colleagues, 2019)."], "quench_ps": 13.8, "partly_crystallised": false, "density_g_cm3": 3.729, "optical_permittivity_zz": 2.924, "gap_ev": {"r2scan": 5.014, "hse06": 6.082, "dielectric_dependent_pbe0": 7.728, "dielectric_dependent_pbe0_with_vibrations": 7.37}, "cations": {"Si": {"anions_around": 4.0, "median_bond_angstrom": 1.632}, "Y": {"anions_around": 6.75, "median_bond_angstrom": 2.32}}, "largest_force_left_ev_angstrom": 0.054, "structure_from_learned_potential": {"lattice_angstrom": [[11.538, 0.0, 0.0], [0.0, 11.538, 0.0], [0.0, 0.0, 11.538]], "sites_fractional": [["Si", 0.4166, 0.1232, 0.2357], ["O", 0.3604, 0.955, 0.9621], ["O", 0.175, 0.3738, 0.7836], ["Si", 0.0358, 0.0387, 0.1497], ["O", 0.17, 0.2406, 0.5882], ["O", 0.7506, 0.1433, 0.3793], ["O", 0.6649, 0.1372, 0.7762], ["Y", 0.2353, 0.4901, 0.9127], ["O", 0.4505, 0.9755, 0.5179], ["O", 0.374, 0.9972, 0.2703], ["O", 0.3931, 0.4057, 0.8369], ["O", 0.8886, 0.9991, 0.7214], ["O", 0.7161, 0.2906, 0.2031], ["O", 0.2475, 0.0223, 0.6146], ["Y", 0.6102, 0.0106, 0.444], ["Si", 0.9908, 0.4222, 0.3825], ["Y", 0.6823, 0.8282, 0.1631], ["O", 0.0303, 0.5769, 0.7216], ["Si", 0.4209, 0.5726, 0.4905], ["Y", 0.0387, 0.3914, 0.6617], ["O", 0.9134, 0.2351, 0.678], ["Si", 0.9449, 0.1231, 0.7575], ["Si", 0.9163, 0.4937, 0.9495], ["O", 0.2118, 0.6736, 0.8289], ["Y", 0.6799, 0.6989, 0.416], ["O", 0.0352, 0.2594, 0.0176], ["O", 0.4145, 0.1405, 0.0954], ["O", 0.2892, 0.8267, 0.4842], ["O", 0.6676, 0.1004, 0.9964], ["Y", 0.8296, 0.6126, 0.7479], ["Y", 0.9448, 0.1529, 0.3753], ["O", 0.8863, 0.3382, 0.4434], ["O", 0.4672, 0.2557, 0.6047], ["O", 0.9277, 0.1291, 0.1834], ["Si", 0.4556, 0.7304, 0.6911], ["Si", 0.4757, 0.5979, 0.1194], ["O", 0.5734, 0.2943, 0.3887], ["Y", 0.9669, 0.7826, 0.9994], ["O", 0.2239, 0.3424, 0.091], ["O", 0.0843, 0.1009, 0.7432], ["O", 0.1547, 0.1167, 0.141], ["Y", 0.0422, 0.4109, 0.1426], ["Si", 0.3379, 0.9204, 0.5763], ["O", 0.1782, 0.7326, 0.0544], ["O", 0.8022, 0.7289, 0.5871], ["Si", 0.1347, 0.1078, 0.6086], ["Si", 0.3703, 0.0909, 0.9737], ["Y", 0.7631, 0.9793, 0.8689], ["Y", 0.7369, 0.4889, 0.2036], ["O", 0.8324, 0.8638, 0.289], ["Si", 0.1521, 0.6883, 0.1836], ["O", 0.3776, 0.849, 0.6951], ["O", 0.7233, 0.9292, 0.5672], ["Y", 0.5414, 0.5032, 0.8871], ["Y", 0.3394, 0.7706, 0.9484], ["Si", 0.5448, 0.3314, 0.522], ["O", 0.6386, 0.3115, 0.9154], ["Y", 0.4014, 0.8238, 0.3208], ["O", 0.388, 0.6322, 0.6157], ["O", 0.0576, 0.4965, 0.4781], ["O", 0.7267, 0.5046, 0.4121], ["O", 0.0506, 0.5168, 0.9844], ["O", 0.9253, 0.4875, 0.2773], ["O", 0.5025, 0.4637, 0.5187], ["O", 0.5624, 0.116, 0.2656], ["O", 0.8589, 0.4188, 0.0587], ["O", 0.0665, 0.3177, 0.3217], ["O", 0.0073, 0.7947, 0.4247], ["O", 0.0344, 0.0538, 0.5213], ["O", 0.7938, 0.8613, 0.0161], ["O", 0.8987, 0.4197, 0.8333], ["O", 0.2992, 0.5329, 0.4342], ["Y", 0.1644, 0.6779, 0.4633], ["O", 0.1593, 0.5489, 0.2069], ["O", 0.4375, 0.5152, 0.224], ["Y", 0.8297, 0.221, 0.0457], ["Y", 0.3253, 0.2655, 0.7399], ["O", 0.117, 0.7642, 0.6292], ["O", 0.4791, 0.7406, 0.1392], ["O", 0.0373, 0.9664, 0.2748], ["O", 0.0174, 0.9582, 0.0411], ["O", 0.7266, 0.8133, 0.7802], ["O", 0.4914, 0.6653, 0.4134], ["O", 0.9939, 0.7794, 0.8079], ["O", 0.8499, 0.4684, 0.6149], ["O", 0.5977, 0.8615, 0.3361], ["O", 0.5986, 0.5459, 0.0685], ["O", 0.5772, 0.7558, 0.617], ["Si", 0.6014, 0.176, 0.8952], ["Si", 0.6551, 0.2171, 0.3036], ["O", 0.3612, 0.2359, 0.2936], ["O", 0.8563, 0.6196, 0.9424], ["O", 0.6838, 0.3333, 0.5661], ["O", 0.6782, 0.5052, 0.7661], ["Si", 0.1672, 0.2195, 0.0426], ["O", 0.251, 0.1667, 0.9386], ["Si", 0.7026, 0.8162, 0.645], ["Si", 0.0961, 0.6967, 0.752], ["Y", 0.2989, 0.4084, 0.2759], ["Si", 0.7819, 0.4191, 0.5057], ["O", 0.8831, 0.1422, 0.883], ["O", 0.4757, 0.6906, 0.8223], ["O", 0.7142, 0.6665, 0.2388], ["O", 0.4607, 0.1506, 0.878], ["Si", 0.9683, 0.8405, 0.2981], ["O", 0.227, 0.7431, 0.2867], ["O", 0.3843, 0.5841, 0.0092], ["Y", 0.7509, 0.3247, 0.7515], ["Y", 0.9617, 0.8741, 0.5988], ["O", 0.0144, 0.7419, 0.2008]]}, "structure_after_r2scan": {"lattice_angstrom": [[11.411, 0.194, 0.014], [0.194, 11.368, -0.01], [0.014, -0.01, 11.88]], "sites_fractional": [["Si", 0.4376, 0.1192, 0.2297], ["O", 0.3597, 0.9528, 0.93], ["O", 0.1724, 0.3809, 0.7899], ["Si", 0.0378, 0.0408, 0.1468], ["O", 0.1712, 0.2379, 0.602], ["O", 0.7695, 0.1279, 0.3737], ["O", 0.6642, 0.1436, 0.7826], ["Y", 0.23, 0.4918, 0.9219], ["O", 0.4557, 0.9609, 0.5431], ["O", 0.4029, 0.0121, 0.3091], ["O", 0.391, 0.4052, 0.8537], ["O", 0.8794, 0.003, 0.7167], ["O", 0.7167, 0.2998, 0.2226], ["O", 0.2448, 0.0105, 0.6164], ["Y", 0.589, 0.0169, 0.4413], ["Si", 0.9927, 0.424, 0.3862], ["Y", 0.6833, 0.8406, 0.1667], ["O", 0.0159, 0.5773, 0.7264], ["Si", 0.4252, 0.5644, 0.4768], ["Y", 0.0366, 0.392, 0.6663], ["O", 0.9137, 0.2385, 0.688], ["Si", 0.943, 0.1204, 0.7603], ["Si", 0.9059, 0.4972, 0.9544], ["O", 0.202, 0.6685, 0.8221], ["Y", 0.6857, 0.7088, 0.4186], ["O", 0.0347, 0.2661, 0.0195], ["O", 0.4147, 0.0932, 0.0972], ["O", 0.2899, 0.8198, 0.4814], ["O", 0.6731, 0.1036, 0.9974], ["Y", 0.8177, 0.6157, 0.7518], ["Y", 0.9567, 0.1519, 0.3698], ["O", 0.89, 0.3402, 0.4478], ["O", 0.4651, 0.2709, 0.6176], ["O", 0.931, 0.1377, 0.1794], ["Si", 0.4592, 0.7074, 0.6858], ["Si", 0.4773, 0.6122, 0.1181], ["O", 0.5743, 0.2295, 0.4126], ["Y", 0.9664, 0.7777, 0.9985], ["O", 0.2237, 0.3448, 0.0924], ["O", 0.0827, 0.0897, 0.7433], ["O", 0.1584, 0.1157, 0.138], ["Y", 0.0398, 0.4181, 0.1474], ["Si", 0.3361, 0.9051, 0.5801], ["O", 0.1799, 0.7336, 0.0497], ["O", 0.805, 0.7327, 0.5923], ["Si", 0.134, 0.1034, 0.6135], ["Si", 0.372, 0.0841, 0.9697], ["Y", 0.7651, 0.9768, 0.8713], ["Y", 0.7341, 0.4964, 0.2114], ["O", 0.8342, 0.8825, 0.2738], ["Si", 0.1563, 0.6948, 0.1779], ["O", 0.3643, 0.8194, 0.6904], ["O", 0.7125, 0.9279, 0.5571], ["Y", 0.5417, 0.5021, 0.8979], ["Y", 0.3291, 0.7702, 0.9224], ["Si", 0.5428, 0.318, 0.5188], ["O", 0.6432, 0.3171, 0.9223], ["Y", 0.4039, 0.8202, 0.3202], ["O", 0.4113, 0.5987, 0.6108], ["O", 0.0559, 0.4997, 0.4804], ["O", 0.727, 0.5108, 0.4183], ["O", 0.0404, 0.525, 0.9904], ["O", 0.9259, 0.4918, 0.2839], ["O", 0.4916, 0.4366, 0.4608], ["O", 0.5869, 0.108, 0.2407], ["O", 0.8539, 0.4267, 0.066], ["O", 0.0728, 0.3202, 0.3235], ["O", 0.9979, 0.8032, 0.4169], ["O", 0.0346, 0.0579, 0.5233], ["O", 0.7919, 0.8612, 0.0154], ["O", 0.8881, 0.4182, 0.8441], ["O", 0.2965, 0.5446, 0.4253], ["Y", 0.1562, 0.6824, 0.4557], ["O", 0.163, 0.5532, 0.2008], ["O", 0.4363, 0.5302, 0.2193], ["Y", 0.8324, 0.2262, 0.0408], ["Y", 0.3255, 0.2704, 0.7502], ["O", 0.1031, 0.7579, 0.6246], ["O", 0.4842, 0.7532, 0.1465], ["O", 0.0442, 0.9714, 0.2714], ["O", 0.0175, 0.9556, 0.045], ["O", 0.7143, 0.8222, 0.7745], ["O", 0.4971, 0.6643, 0.4139], ["O", 0.9887, 0.7858, 0.8113], ["O", 0.8439, 0.4667, 0.6208], ["O", 0.5971, 0.8623, 0.3392], ["O", 0.6026, 0.5546, 0.0723], ["O", 0.5787, 0.7451, 0.6175], ["Si", 0.605, 0.1816, 0.9013], ["Si", 0.6692, 0.2023, 0.3053], ["O", 0.3888, 0.2468, 0.2638], ["O", 0.8435, 0.6252, 0.9396], ["O", 0.6796, 0.3385, 0.5622], ["O", 0.6672, 0.5068, 0.7662], ["Si", 0.1678, 0.2221, 0.0452], ["O", 0.253, 0.1687, 0.9438], ["Si", 0.6958, 0.8205, 0.6421], ["Si", 0.0839, 0.6969, 0.7485], ["Y", 0.307, 0.4163, 0.2705], ["Si", 0.7818, 0.4222, 0.5091], ["O", 0.8896, 0.135, 0.8866], ["O", 0.474, 0.6766, 0.8163], ["O", 0.7229, 0.6768, 0.2453], ["O", 0.4636, 0.1579, 0.8902], ["Si", 0.9683, 0.8488, 0.2905], ["O", 0.2268, 0.7519, 0.2796], ["O", 0.3874, 0.5983, 0.0094], ["Y", 0.7447, 0.3282, 0.7495], ["Y", 0.9499, 0.8804, 0.591], ["O", 0.0156, 0.7466, 0.1973]]}, "run_times": ["r²SCAN and HSE06 on the channel's crystal in our DFT code (4 atoms): 11 s on 16 vCPUs (Intel Xeon).", "melt, quench and vibrations of the glass with PET-MAD, 6 runs (110 atoms): 1,613 to 2,934 s each on 4 vCPUs (AMD EPYC).", "r²SCAN relaxation of the glass in our DFT code, 6 runs (110 atoms): 93 to 789 s each on 16 vCPUs (AMD EPYC, Intel Xeon).", "levels of the glass in our DFT code, once with HSE06 and twice with dielectric-dependent PBE0, 6 runs (110 atoms): 239 to 396 s each on 16 vCPUs (AMD EPYC, Intel Xeon).", "melt and quench of the insulator on the channel with PET-MAD, 10 runs (287 atoms): 650 to 1,681 s each on 16 vCPUs (AMD EPYC, Intel Xeon).", "r²SCAN relaxation of the stack in our DFT code, 10 runs (377 atoms): 355 to 463 s each on 16 vCPUs (AMD EPYC)."]}